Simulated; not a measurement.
{"property": "core-level binding energies and their shifts (XPS)", "surface": "fluorinated anatase TiO₂(101), with 5.2 terminal F and 5.2 bridging F per nm²", "species": "EtOH (ethanol), adsorbed whole. Its O is bonded to 1 Ti of the surface. It donates 1 hydrogen bond.", "structure_from": "r²SCAN+rVV10 in our DFT code relaxed it, after a search with a learned potential. It's the lowest structure found in which the adsorbate stays whole, and its reactions, which may lead lower, weren't searched for. In that functional it lies at -0.70 eV from the clean slab and the free adsorbate.", "series": ["Core levels after adsorption of water and the alcohols, ROH, on fluorinated anatase TiO₂(101), with 5.2 terminal F and 5.2 bridging F per nm², changing the group R", "Core levels after adsorption of ethyl compounds, EtX, on fluorinated anatase TiO₂(101), with 5.2 terminal F and 5.2 bridging F per nm², changing the head group X", "Core levels after adsorption of EtOH on fluorinated crystalline oxides, changing the oxide"], "slab": "The slab was cut from the bulk crystal, with 4 corrugated layers, of which the lowest is held. Some of the top layer's O were each exchanged for two F, at places that were sought with the learned potential PET-MAD and ranked in r²SCAN+rVV10. Its back has the same ending, which is held too. Here its cell has 24 F, 48 Ti, 85 O, 2 C and 6 H in all, on 1.16 nm², which makes 0.86 of the added species per nm².", "definition": "A binding energy is the energy that takes one electron out of that atom's core shell, with the other electrons relaxed and the nuclei held, as in the main line of an X-ray photoelectron spectrum (XPS). It counts from the clean face's vacuum level, with the substrate's own lines held where they are on the clean face, as spectra are aligned in practice. A measured spectrum counts from the sample's Fermi level, and so lies several eV lower, so it's the distances between the lines here, the substrate's included, that compare with one. A shift is this line less the other, so that a positive one is a higher binding energy. Its initial-state part is the change in the depth of the shell's Kohn–Sham level without a hole, and its final-state part is the rest, which is negative where the hole is better screened. Satellites, multiplets and vibrations are left out.", "method": "Plane-wave PAW DFT in VASP 6.6.1, in r²SCAN, HSE06 and PBEsol, all on that one structure, with a cutoff of 450 eV, real-space projectors, Gaussian smearing of 0.05 eV, the Γ point, and the Coulomb kernel cut off across the vacuum. The PAW files are F, Ti_sv, O, C and H. Each energy is the difference of two self-consistent total energies, with and without the hole (ΔSCF). The hole is spherical and has no spin, and the rest of the core is frozen. The runs have no spin. The electron leaves the slab. Our own classical correction turns the thin slab, with a hole in every cell, into a thick solid with one hole. It treats the hole as a charge in a layered dielectric (after Komsa and Pasquarello, Phys. Rev. Lett. 110, 095505, 2013), whose permittivity is the slab's own answer to a field in r²SCAN. With a hole the bands' fillings are held, with few or no empty bands, so VASP's warnings of too few bands and of their order are expected. The energy is minimised until a step gains under 3 meV, or for at most 16 steps (twice, if those still gain over 30), in PBEsol from the ground state's orbitals, and then in each other functional from the last one's. That aims at the state which grows out of the ground state, though where the hole pulls an empty level down, electrons can drift into it. Charges are Bader's, from critic2, and count the hole's own. They're only a rough guide to a shift, since a hole makes its atom's basin swell, and the border between two atoms of one element moves easily. So a species' gain of Bader electrons overstates what the hole draws from the slab, most of all where its atom is bonded to the surface. A bond here is a distance within about 0.4 Å of the sum of two covalent radii.", "scale": "The calculation gives only differences, so each functional is made to match one measured line of each element, which no shift depends on: O 1s at 539.9 eV in H2O gas (as given by Ozaki et al., 2016); C 1s at 290.84 eV in CH4 gas (as given by Wang and Chong, 2025); Ti 2p3/2 at 453.8 eV from the Fermi level in titanium (as given by the X-Ray Data Booklet), with HSE06 made to match r²SCAN on TiCl4 gas instead. ", "known_errors": "Our lab check was on OH, water and small molecules on oxides, half of them on TiO₂. r²SCAN missed 14 measured shifts between two lines of one element in one sample by 0.30 eV on average, or 11% of their mean size (HSE06 by 0.31 eV and PBEsol by 0.29 eV), and by 1.1 at most, and had the right sign in 14 of the 14 of 0.2 eV or more. It missed 4 distances between lines of unlike elements by 0.34 eV on average, or 0.16% (HSE06 by 0.26 eV and PBEsol by 0.53 eV), and by 0.5 at most. That met our own marks. It had no case like this one, with such a species on this sort of substrate, so these values' errors may be larger. A transition metal's own line in a compound is less sure: r²SCAN missed 6 measured shifts of Ti, Cr, Fe and Co between gases by 0.45 eV on average, or 18% (HSE06 by 0.30 eV). The scale of Ti is set in a metallic crystal, and carries over to other materials less well. On such scales r²SCAN's binding energies of gases were off from measurements by -0.1 to +0.1 eV for Sn, -1.2 to -0.3 eV for Ti, -1.1 to -0.3 eV for Cr, +0.3 to +0.4 eV for Fe and +0.2 to +0.9 eV for Co (at most 0.3%), and no other element was tested. A distance between such a line and another element's has that error too, and shifts between like compounds should be surer. On the molecules by which we chose the PAW files, r²SCAN's shifts differed on average from those of all-electron PySCF, whose whole core relaxes, by 0.03 eV for O (2%; 8 molecules; 0.05 eV in the final-state part alone), 0.05 eV for C (1%; 10 molecules; 0.03 eV in the final-state part alone) and 0.09 eV for Ti (3%; 3 molecules; 0.10 eV in the final-state part alone). In tests on a few insulators and semiconductors, a line moved by 0.03 eV on average and 0.16 at most with the holes twice as far apart, at the same coverage (21 holes, in PBEsol); by 0.03 eV on average and 0.10 at most with a thicker slab (9 holes, in PBEsol); by 0.01 eV on average and 0.08 at most with a finer k-mesh (15 holes, in PBEsol); by 0.03 eV on average and 0.13 at most with a cutoff of 600 eV and exact projectors (9 holes, in r²SCAN). Between our thin slabs of one compound, the distance of the substrate's own lines from each other varies by up to about 0.4 eV (0.7 in SrTiO₃). No shift of a surface species from a free molecule was checked against measurements, and such a one also has the error of the face's vacuum level. The lines are for this coverage, and include the field of the species in the other cells. In three PBEsol tests outside metals, a quarter of the coverage moved a line by 0.14 to 0.37 eV, or 14 to 27% of the species' change to the vacuum level. A line also depends on its structure: bonds 0.02 Å shorter moved one molecule's Hf 4f by 0.22 eV.", "substrate": {"about": "Its own lines are of a hole on one atom near the clean slab's middle, which is only 8 Å under its outermost atoms, moved by their initial-state shifts to the mean of that element's atoms there.", "binding_energy_eV": {"Ti 2p3/2": {"r²SCAN": 465.16, "HSE06": 465.6, "PBEsol": 464.58}, "O 1s": {"r²SCAN": 537.34, "HSE06": 537.54, "PBEsol": 537.26}}, "electronic_permittivity_in_the_slab's_middle_in_r²SCAN": 6.1, "change_of_the_vacuum_level_from_the_clean_face's_in_r²SCAN_eV": -0.97}, "lines": [{"line": "O 1s", "atom": "O1", "which_is": "O in EtOH, bonded to H and C, and to Ti of the surface", "atoms_like_it_with_itself": 1, "bond_lengths_ang": {"H": [0.98], "C": [1.46], "surface Ti": [2.16]}, "hydrogen_bonds": ["donated to F, 1.77 Å from the H"], "height_over_the_clean_face's_outermost_heavy_atom_ang": 0.1, "binding_energy_eV": {"r²SCAN": 539.61, "HSE06": 539.73, "PBEsol": 539.52}, "shifts": [{"from": "the substrate's own line", "eV": {"r²SCAN": 2.27, "HSE06": 2.19, "PBEsol": 2.26}, "initial-state_part_in_r²SCAN_eV": 0.47, "final-state_part_in_r²SCAN_eV": 1.8}, {"from": "free EtOH's O bonded to H and C", "eV": {"r²SCAN": 0.84, "HSE06": 0.97, "PBEsol": 0.69}, "initial-state_part_in_r²SCAN_eV": 3.09, "final-state_part_in_r²SCAN_eV": -2.25}], "in_r²SCAN": {"bader_charge_without_and_with_the_hole_e": [-1.18, -0.74], "species'_gain_of_bader_electrons_with_the_hole": 0.21, "correction_for_the_hole's_images_already_included_eV": 3.57}}, {"line": "C 1s", "atom": "C2", "which_is": "C in EtOH, bonded to 2 H, O and C", "atoms_like_it_with_itself": 1, "bond_lengths_ang": {"H": [1.09, 1.09], "O": [1.46], "C": [1.51]}, "height_over_the_clean_face's_outermost_heavy_atom_ang": 1.3, "binding_energy_eV": {"r²SCAN": 292.86, "HSE06": 292.99, "PBEsol": 292.73}, "shifts": [{"from": "free EtOH's C bonded to 2 H, O and C", "eV": {"r²SCAN": 0.52, "HSE06": 0.62, "PBEsol": 0.38}, "initial-state_part_in_r²SCAN_eV": 1.93, "final-state_part_in_r²SCAN_eV": -1.41}], "in_r²SCAN": {"bader_charge_without_and_with_the_hole_e": [0.48, -0.58], "species'_gain_of_bader_electrons_with_the_hole": 0.14, "correction_for_the_hole's_images_already_included_eV": 3.77}}, {"line": "C 1s", "atom": "C3", "which_is": "C in EtOH, bonded to 3 H and C", "atoms_like_it_with_itself": 1, "bond_lengths_ang": {"H": [1.09, 1.09, 1.09], "C": [1.51]}, "height_over_the_clean_face's_outermost_heavy_atom_ang": 2.1, "binding_energy_eV": {"r²SCAN": 291.23, "HSE06": 291.31, "PBEsol": 291.15}, "shifts": [{"from": "free EtOH's C bonded to 3 H and C", "eV": {"r²SCAN": 0.49, "HSE06": 0.56, "PBEsol": 0.38}, "initial-state_part_in_r²SCAN_eV": 1.69, "final-state_part_in_r²SCAN_eV": -1.2}], "in_r²SCAN": {"bader_charge_without_and_with_the_hole_e": [0.05, -1.1], "species'_gain_of_bader_electrons_with_the_hole": 0.11, "correction_for_the_hole's_images_already_included_eV": 3.94}}, {"line": "Ti 2p3/2", "atom": "Ti4", "which_is": "surface Ti bonded to 2 F and 4 O, and to O of the species", "atoms_like_it_with_itself": 1, "bond_lengths_ang": {"F": [1.76, 1.96], "O": [1.89, 2.07, 2.11, 2.23], "species O": [2.16]}, "height_over_the_clean_face's_outermost_heavy_atom_ang": -1.5, "doubt": "Its energy was slow to settle, probably as electrons drifted into a level that the hole pulls down. So every functional's value may include some or all of that transfer, and a measured line may be split, or lie higher. The functionals differ by over 1 eV, which is far more than usual.", "binding_energy_eV": {"r²SCAN": 465.83, "HSE06": 466.27, "PBEsol": 465.23}, "shifts": [{"from": "the substrate's own line", "eV": {"r²SCAN": 0.67, "HSE06": 0.67, "PBEsol": 0.66}, "initial-state_part_in_r²SCAN_eV": 0.41, "final-state_part_in_r²SCAN_eV": 0.26}], "in_r²SCAN": {"bader_charge_without_and_with_the_hole_e": [2.38, 2.17], "correction_for_the_hole's_images_already_included_eV": 3.31}}], "agreement_of_the_functionals": {"shifts_whose_sign_they_agree_on": 5, "shifts_whose_sign_they_disagree_on": 0, "their_mean_span": "0.16 eV, or 17% of the shifts' mean size"}, "clean_face's_top_atoms'_binding_energies_in_r²SCAN_eV": ["Ti bonded to 2 F and 4 O, 1.7 Å deep: 465.72", "O bonded to 3 Ti, 2.0 Å deep: 537.49", "Ti bonded to 5 O and F, 2.8 Å deep: 465.37", "O bonded to 3 Ti, 2.5 Å deep: 537.62", "O bonded to 3 Ti, 3.4 Å deep: 537.31"], "structure": {"about": "In Å, with z along the outward normal. The atoms with lines are numbered, and the rest of the species and the slab's nearest atoms follow.", "cell_ang": [[11.325, 0.0, 0.0], [0.0, 10.247, 0.0], [0.0, 0.0, 29.0]], "atoms": ["O1 0.00 0.00 0.00", "C2 0.49 0.56 1.25", "C3 -0.68 1.03 2.08", "Ti4 1.24 -0.93 -1.51", "H -1.33 0.20 2.34", "H -1.25 1.78 1.55", "H -0.31 1.47 3.01", "H 1.14 1.39 0.96", "H 1.09 -0.20 1.76", "H -0.77 -0.56 0.21", "F 1.70 -1.87 -0.09", "F -2.33 -1.34 -0.08", "O -0.54 -1.30 -2.04", "F 1.86 0.92 -1.20", "O 3.21 -1.22 -2.08", "O 1.33 -2.75 -2.55", "O 1.28 0.18 -3.44", "F -0.50 3.73 -0.04", "F -2.48 0.94 -1.18", "Ti -2.50 -0.98 -1.84", "Ti -0.51 -3.10 -2.81", "Ti 3.18 -3.05 -2.80", "Ti 1.42 2.00 -2.83", "F 3.26 3.71 -0.08", "O -0.48 2.31 -2.50"]}, "run_times": ["the ground state of a slab in VASP, in PBEsol and then r²SCAN and then HSE06, with its answer to a field (165 atoms): 5,565 s on 16 vCPUs (Intel Xeon).", "a core hole of a slab in VASP, in PBEsol and then r²SCAN and then HSE06, 4 runs (165 atoms): 2,666 to 3,842 s each on 16 vCPUs (AMD EPYC, Intel Xeon)."]}